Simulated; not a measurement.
{"formula": "PbTi3O7", "space_group": "P2_1/m", "property": "Seebeck coefficient against doping and temperature", "of": {"carriers": "holes"}, "method": {"name": "Boltzmann equation at a constant relaxation time, on HSE06's bands with spin–orbit coupling, as our own script fitted them to its levels and r²SCAN's", "program": "The DFT code and BoltzTraP2 26.3.1", "known_error": "In our only tests with gaps over 1 eV in r²SCAN, on three oxides and TiCoSb, whose gaps reach 2.2 eV, it fell short of all 14 measured coefficients, typically by a third. Our checks add no k-points between the lines that a note describes, so a value can occasionally be off by several times what they show, above all where many bands cross near an edge, as in a supercell."}, "notes": ["Each mass is that of one parabolic band with as many holes and the same conductivity or Seebeck coefficient.", "While one sign of carrier conducts, the coefficient depends on how the relaxation time changes with energy, and not on its length. The second set of values has scattering in proportion to the density of states, which in doped crystals missed measurements by more, nearly always falling short, and sometimes had the wrong sign.", "The highest power factor is sought among the dopings of 10¹⁷ to 10²¹ per cm³ that give the coefficient the carriers' own sign, and leave the Fermi level within 0.5 eV of the gap.", "Doping only moves the Fermi level in the static crystal's bands, which is crude at 10²¹ per cm³. Phonon drag and polarons are left out, and whether the crystal can be so doped or so heated isn't calculated.", "The remaining notes are on the crystal's structure and ground state.", "The gap in r²SCAN is typically 20 to 30% too narrow, by our tests."], "caution": "Some of these results are doubtful; see the notes after them.", "values": {"net_doping_per_cm3": [1e+18, 1e+19, 1e+20, 1e+21], "seebeck_coefficient_microvolt_per_K": {"300 K": [643, 444, 248, 68], "600 K": [704, 506, 308, 114], "900 K": [737, 539, 340, 143]}, "seebeck_coefficient_with_scattering_by_density_of_states_microvolt_per_K": {"300 K": [632, 434, 239, 56], "600 K": [689, 490, 292, 92], "900 K": [718, 519, 321, 121]}, "seebeck_coefficient_by_axis_microvolt_per_K": {"best conducting": {"300 K": [640, 441, 246, 68], "600 K": [706, 507, 309, 118], "900 K": [742, 544, 345, 151]}, "second": {"300 K": [649, 450, 252, 67], "600 K": [701, 502, 304, 103], "900 K": [724, 526, 327, 123]}, "third": {"300 K": [null, null, null, null], "600 K": [null, null, null, null], "900 K": [null, null, null, null]}}, "conductivity_over_relaxation_time_1e18_per_ohm_m_s": {"300 K": [0.015, 0.15, 1.5, 14], "600 K": [0.014, 0.14, 1.4, 12], "900 K": [0.012, 0.12, 1.2, 11]}, "conductivity_over_relaxation_time_by_axis_1e18_per_ohm_m_s": {"best conducting": {"300 K": [0.03, 0.3, 3.0, 26], "600 K": [0.027, 0.27, 2.7, 24], "900 K": [0.024, 0.24, 2.4, 21]}, "second": {"300 K": [0.016, 0.16, 1.6, 14], "600 K": [0.014, 0.14, 1.4, 12], "900 K": [0.012, 0.12, 1.2, 10]}, "third": {"300 K": [null, null, null, null], "600 K": [null, null, null, null], "900 K": [null, null, null, null]}}, "fermi_level_below_the_valence_band_top_eV": {"300 K": [-0.14, -0.08, -0.01, 0.1], "600 K": [-0.32, -0.2, -0.08, 0.09], "900 K": [-0.52, -0.34, -0.16, 0.06]}, "conductivity_mass_in_electron_masses": {"300 K": [1.8, 1.8, 1.9, 2.1], "600 K": [2.1, 2.1, 2.1, 2.3], "900 K": [2.4, 2.4, 2.4, 2.7]}, "seebeck_mass_in_electron_masses": {"300 K": [3.2, 3.2, 3.1, 2.3], "600 K": [2.6, 2.6, 2.5, 2.1], "900 K": [2.2, 2.2, 2.2, 1.9]}, "highest_power_factor_over_relaxation_time_1e10_W_per_m_K2_s": {"300 K": 11, "600 K": 19, "900 K": 23}, "doping_at_that_power_factor_per_cm3": {"300 K": 3e+20, "600 K": 5e+20, "900 K": 6e+20}, "seebeck_coefficient_at_that_power_factor_microvolt_per_K": {"300 K": 168, "600 K": 177, "900 K": 185}, "gap_of_these_bands_eV": 3.33}, "structure": {"cell": {"a": 6.607, "b": 3.805, "c": 10.757, "beta": 98.2}, "sites": [["Pb", "2e", 0.0042, 0.25, 0.1503], ["Ti", "2e", 0.2538, 0.25, 0.6553], ["Ti", "2e", 0.5517, 0.25, 0.8986], ["Ti", "2e", 0.6942, 0.25, 0.5653], ["O", "2e", 0.2504, 0.25, 0.8237], ["O", "2e", 0.3556, 0.25, 0.4787], ["O", "2e", 0.4741, 0.25, 0.0732], ["O", "2e", 0.566, 0.25, 0.7143], ["O", "2e", 0.7443, 0.25, 0.383], ["O", "2e", 0.8324, 0.25, 0.9443], ["O", "2e", 0.9553, 0.25, 0.629]], "relaxed_in": "r²SCAN", "starting_structure": "a calculated one from the Materials Project"}, "ground_state": {"method": "r²SCAN", "program": "dft", "energy_above_hull_meV_per_atom": 0, "magnetic_order": "none"}, "notes_on_the_results": {"notes": ["The bands are r²SCAN's, corrected by a fit to HSE06's own levels at 38 k-points. Near the edges the fit misses a point that is left out of it by about 3 meV, on average.", "The bands have a gap of 3.33 eV, against a gap of 2.38 eV in r²SCAN with spin–orbit coupling.", "Within 0.3 eV of their top, the valence bands have maxima at a point near k = (0.5, 0.46, −0.5) (2 valleys). Here k is in the reciprocal axes of the conventional cell. Valleys with a barrier of under 15 meV between them count as one. Where two bands cross, the interpolation can make the crossing look like a valley.", "The sums count the calculated bands' states within 1.2 eV of the band edges, with BoltzTraP2's limit on the Fermi function's argument (fd._FD_XMAX) set to 60. For the second set, our script finds the mean squared velocity at each energy in bins of 0.005 meV, on up to eight randomly shifted k-meshes.", "BoltzTraP2 interpolated the bands from 469 k-points that symmetry leaves distinct, and misses further points near the edges by about 2 meV. The crystal's lattice planes lie up to 10.6 Å apart, so each k-point near a band edge was put on a line of 12 across the zone, at right angles to those planes. As a check, the sums were repeated with lines of half as many, and with a Fourier series that is smoother from one line to the next, each time with other random shifts. That changes the given tables of Seebeck coefficients and conductivities by 5% or less, with a coefficient's size taken as at least 86 μV/K and at most 500. Any that it changes by over 5%, or doesn't give, is null, as is an axis's coefficient wherever its conductivity is. So is any mass or power factor that rests on one, or itself changes by over 10%, or whose best doping isn't settled. The values along an axis are null wherever it conducts under 2% as well as the best, since the fit's errors of a few meV can exceed the bands' own dispersion along it.", "The values without an axis are for grains of all orientations side by side. In so low a symmetry the axes are the conductivity's principal ones, which are found anew at each doping and temperature. It can conduct under 5% as well along the third as it does at best, so the coefficient there is of little use."]}, "run_times": {"this_property": ["r²SCAN+SOC single point with band energies, 10 runs (22 atoms, 36 k-points): from 54 s (bands at 8 k-points) to 5.7 min (bands at 62 k-points) on 16 vCPUs, summing to 30 min.", "Gaussian-process model of a hybrid's correction to the bands, 3 runs: 2 s each on 4 vCPUs (AMD EPYC), summing to 6 s.", "HSE06+SOC single point with band energies, 4 runs (22 atoms, 18 k-points, light settings): from 5.5 min (bands at 6 k-points) to 12 min (bands at 9 k-points) on 32 vCPUs (AMD EPYC), summing to 33 min.", "BoltzTraP2, band interpolation and Boltzmann transport, 3 runs (22 atoms, 14 bands): from 15 s to 26 s (both of those: 469 irreducible k-points) on 4 vCPUs (AMD EPYC), summing to 61 s.", "BoltzTraP2, band interpolation and search for valleys (22 atoms, 14 bands, 224 irreducible k-points): 6 s on 4 vCPUs (AMD EPYC).", "Together these used 26 vCPU-hours."]}}